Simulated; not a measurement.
{"series": "TaH3(cyclo[CCHCHCHCH])(Cp)* (Cp is cyclopentadienyl, C5H5), on the clean faces of conductors", "what_changes": "the face", "about": "These values are gathered from the members' own records, and the series may have further members that aren't given here. A pair of members is compared in the methods that have both. The methods disagree on it if two put it in opposite orders, each by more than any stated margin, and it's otherwise too close to tell if one is within that margin. Signs are counted likewise. A percentage is null where the mean size is within the margin. Agreement between methods doesn't show that they're right.", "quantities": [{"quantity": "the energy of Ta(solid) + 10 CH4(g) → TaH3(cyclo[CCHCHCHCH])(Cp)* + 14 H2(g), in eV", "methods_and_checks": ["Plane-wave PAW DFT. rev-vdW-DF2 made the structures and vibrations, from starts that learned potentials proposed, and r²SCAN+rVV10, optB88-vdW and RPBE are single points on those structures. optB88-vdW is close kin to rev-vdW-DF2, so their agreement shows little, and RPBE has no dispersion, so it binds large fragments too weakly. A star marks what is adsorbed. Each fragment is alone in its cell on a clean face, where a film that grows is crowded and rough. Energies are electronic, with no zero-point energy unless they say so. Against 9 binding energies of H, O and small molecules on Ru, Rh and Ir, derived from measurements, the mean absolute error was 0.33 eV (29% of the mean size) in rev-vdW-DF2, 0.49 (43%) in r²SCAN+rVV10, 0.33 (29%) in optB88-vdW and 0.29 (25%) in RPBE. In rev-vdW-DF2, all of them were too strong. RPBE's error is mostly that of NH₃ and two alkanes, which it binds too weakly or not at all. In rev-vdW-DF2, 7 differences between them of over 0.2 eV (0.61 on average) were 25% off, and 100% had the right sign. So rev-vdW-DF2 missed our pass mark (0.2 eV and 25%, with differences under 50% off and 85% right in sign). Trends between faces are barely tested. No measured case had a halogen, a precursor or a large ligand, or was on Mo or a compound. In all 26 whole reactions that were checked against tabulated enthalpies (of metal halides, carbonyls and RuO₄), all four methods put the way from the gaseous precursor to the film too far uphill, by a mean 1.6 to 1.9 eV a molecule (47% to 57% of the mean size). Their spread doesn't show this error, and how it's shared among the steps is unknown."], "members": [{"member": "TaSi₂(10-12)", "rev-vdW-DF2": 9.17, "r²SCAN+rVV10": 10.31, "optB88-vdW": 9.21, "RPBE": 12.46}, {"member": "ε-TaN(10-11)", "note": "It has a ring that lies on the slab, and holds its Ta by only one carbon, so it's well on the way to splitting.", "rev-vdW-DF2": 5.75, "r²SCAN+rVV10": 6.57, "optB88-vdW": 5.74, "RPBE": 9.74}], "agreement": {"margin": 0.05, "all methods but RPBE": {"on_each_member's_sign": {"agree": 2, "disagree": 0}, "on_each_pair's_order": {"agree": 1, "disagree": 0}}, "all methods": {"on_each_member's_sign": {"agree": 2, "disagree": 0}, "on_each_pair's_order": {"agree": 1, "disagree": 0}}, "r²SCAN+rVV10 against rev-vdW-DF2": {"on_each_member's_sign": {"agree": 2, "disagree": 0}, "on_each_pair's_order": {"agree": 1, "disagree": 0}, "mean_difference": 0.98, "mean_absolute_difference_as_percent_of_the_mean_size": 13.1, "mean_absolute_difference_in_changes_between_members_as_percent_of_their_mean_size": 9.4}, "optB88-vdW against rev-vdW-DF2": {"on_each_member's_sign": {"agree": 2, "disagree": 0}, "on_each_pair's_order": {"agree": 1, "disagree": 0}, "mean_difference": 0.015, "mean_absolute_difference_as_percent_of_the_mean_size": 0.3, "mean_absolute_difference_in_changes_between_members_as_percent_of_their_mean_size": 1.5}, "RPBE against rev-vdW-DF2": {"on_each_member's_sign": {"agree": 2, "disagree": 0}, "on_each_pair's_order": {"agree": 1, "disagree": 0}, "mean_difference": 3.64, "mean_absolute_difference_as_percent_of_the_mean_size": 48.8, "mean_absolute_difference_in_changes_between_members_as_percent_of_their_mean_size": 20.5}}}]}